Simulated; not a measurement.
{"film": "NiSi", "face": "NiSi(010)", "precursor": "Ni(CO)4", "co_reactants": ["SiHCl3", "H2"], "about": "A calculated cycle of thermal atomic layer deposition (ALD), in growth on one face of the film itself, so it says nothing of nucleation on another material. Its values are calculated, and use a measurement only where they say so. The precursor and the process may never have been tried, and volatility wasn't calculated. * marks an adsorbed species, (g) a gas and (s) a solid. Formulas show which atoms are joined, and no multiple bonds.", "caveat": "In rev-vdW-DF2's tests of this slab with Cl, CO and an adatom, a finer k-mesh than the energies' moved an energy of adsorption by up to 0.01 eV (0.9%), a wider cell (where the site was the same) by 0.05 eV (3.9%), and more held layers by 0.03 eV (2.3%), where the percentages are of those energies' mean size. Large adsorbates in the wide cell also shift the top atoms sideways, by up to 0.5 Å, which those tests don't cover. ", "series": ["Thermal ALD on NiSi(010) with SiHCl3 and then H2, in which the metal's precursor changes", "Thermal ALD on NiSi(010) from Ni(CO)4, in which the co-reactant changes", "Thermal ALD from Ni(CO)4 and SiHCl3 and then H2, in which the film or its face changes"], "conditions": "Ni(CO)4 at 10 Pa for 2 s, then SiHCl3 at 100 Pa for 10 s, then H2 at 100 Pa for 10 s, each followed by 5 s in vacuum.", "method": {"slab": "The slab was cut from the crystal at rev-vdW-DF2's lattice (a = 5.156, b = 3.364, c = 5.600 Å), and is 6.7 Å thick, with its lowest 40% of atoms held and Ni and Si outermost. In rev-vdW-DF2 its surface energy is 16% above that of the lowest face that was tried, (111), at chemical potentials midway between those of the film's equilibria with its two neighbouring solids.", "dft": "Plane-wave PAW DFT in our DFT code. Each adsorbed fragment and each step was calculated alone on a slab about 11 to 14 Å wide. Learned potentials proposed poses and paths, and rev-vdW-DF2 gave the structures and the adsorbates' harmonic vibrations. r²SCAN+rVV10, optB88-vdW and RPBE are single points on those. optB88-vdW is close kin to rev-vdW-DF2, so their agreement shows little. RPBE has no dispersion, and can leave a molecule unbound on those structures, which acts as a false barrier to its landing, so its kinetics means little for bulky precursors.", "network": "The steps were listed by rule: the loss of each ligand, the scissions of small fragments, chosen transfers of H and of ligands, and the ways to volatile products. A step outside that list may be faster. A metal complex or silane that any of our cycles doses is taken only in the pose in which it lands, even where a step makes it on the face. Some have a form that is lower by 0.2 to about 2 eV, so such a step can be far too slow. No step here joins C* to C2*, which can matter. ", "rates": "Harmonic transition-state theory, on the adsorbates' own modes less a saddle's lowest, with those under 50 cm⁻¹ raised to that, and ideal gases with their full entropy. There's no tunnelling, and equivalent paths count once. Diffusion and a molecule's landing in its adsorbed state are assumed to have no barrier. An atom joins or leaves a solid, with no barrier, as a bare adatom. On a flat face a lone one usually lies well above the solid, so the last ligand may leave more easily at a real step or island. A metal atom can also do so with one of the face's O, as at a kink, and in a further run with one halogen. Either can give etching, which may or may not be real. Where DFT's layers of a compound film's own elements, or of Al or Zn, gather into islands, atoms also pass straight between those and the solids, which can speed etching as well as growth, though a step's values are a lone adatom's. Other atoms first have to leave theirs.", "simulation": "Our own mean-field rate equations, with 15 sites a nm² and nothing fitted to measurements, ran from the clean face for up to 100 cycles. Residues can go on building up for thousands, so even a growth that isn't marked as still changing may later fall, or stop. By-products never return, one with a metal, Si or B but no C or H leaves no faster than its vapour pressure in that functional allows (where it isn't also a reactant, and the calculated solids and 100 Pa of O2 can make it up; RPBE's is often many powers of ten above the others', and can give false etching), and the face keeps its structure. In a cycle, residues stay on top and block the face, and a solid that their chemical potentials favour is only noted. The precursor was also run by itself, on the steps that all its cycles on this face share, and once more with its metal's carbides, nitrides, oxides and phosphides free to grow and one atomic layer of the film within reach. Any carbon of its own can also become graphite, with no barrier, in a third such run, and in no other. In those three its own O, and its N except on a nitride, are crowded as its other fragments are. No other solid has a surface of its own, so the model can miss the growth of an oxide that ends a real window. The cycles ended sooner only where they repeated exactly, or were very slow to integrate. Any others are marked as still changing if their deposit varied by over 5% plus 0.005 atoms a nm² in the last 30, unless they swing. A swing's mean can depend on the time steps. The metal and each calculated compound of the film's two elements can grow, with no barrier to nucleation or to mixing, though a bare metal atom reaches a compound only through its pure solid, and one atomic layer of the earlier film can react in each cycle, or in the whole of a reactant's run by itself. Many windows rest on that depth. Si or B that nothing takes up stays adsorbed, so its dose limits itself by assumption. Bare foreign adatoms that are under 1e-20 a site name no solid, unless the face also holds islands of them, or bare carbon chains.", "crowding": "A fragment's binding weakens as in DFT's layers of it, or of one with the same two or more atoms other than H, and steeply beyond the densest, which a small cell can make too sharp for a large ligand. Any other, and NH3, is raised by the layer's spreading pressure times its van der Waals footprint, and if it's volatile by at most its binding. Any attraction in DFT's layers is left out, unless single atoms gather into islands. A gas with a calculated vapour pressure counts as volatile above 1e-4 Pa, a sharp switch that can itself start or stop the growth. Only this cycle's own layers lend their curves, so another cycle on this face may crowd the same fragment differently. A molecule that may lie on top of the layer takes almost no room, so one that evaporates slowly can pile up past a layer. A metal complex's saddle is raised as its reactants are, and any other by the mean of its two sides. There are no hydrogen bonds between unlike species, so NH3 and H2O are hindered too much. In 5678 of our rev-vdW-DF2 calculations of a fragment or a saddle in a layer of another, made after this rule was chosen, the mean rise was 0.52 eV, and 0.80 eV by this rule, whose mean error was 0.50 eV (77% of the rises' mean size). 40% of those layers were of O, CO, Cl or F, and 75% on pure metals. A full layer can jam, since a step's products need their whole size in it, which can give a false lack of growth. Growth can be very sensitive to those sizes: making one residue 7% smaller cut one cycle's a hundredfold, and giving fragments that differ only in H their own sizes, in place of one, moved some onsets by over 200 K, in several functionals alike. The model also assumes that H crowds only H, that bare metal atoms crowd only each other, that a co-reactant's own O, N, halogen, Si, B, Al or Zn species crowd only each other (but for O beside a halide or oxide precursor), and that all the rest crowd each other. In DFT's layers those groups do crowd each other. The assumption stands in for a real layer's defects and for reactions on top of it, so the groups' amounts can add up to more than a real face holds. One further run has a single group."}, "checks_against_measurements": ["This model missed our pass mark against published processes (70% of each outcome right, and temperatures within 50 K, better than guessing their median and 75% in order). So did an earlier version, whose cases guided its changes. It ran at its own doses, on flat faces, and is fitted to no case, but wasn't built blind to any. Growth counted, self-limited or not, at any temperature that the paper tried, unless one foreign solid stayed favoured. The figures are rev-vdW-DF2's. Its new cases are too few for a pass. Of 6 processes that grew the metal, it grew it in 3, but all of those are just old cases with one more dose. In 6 that grew an oxide or a nitride, it grew no metal, but nothing else either. For 7 precursors, its temperatures of decomposition were a mean 219 K from the published ones (42% of the absolute temperature; +162 K with its sign), or 120 K (23%; +40 K) if their carbon can become graphite, against 85 K for guessing their median. Many of the published ones are only upper bounds, and one is disputed. On the old cases, which are no test of the changes, it grew the metal in 19 of the 24 that did (RPBE in 4, and rev-vdW-DF2 in 2 if every adsorbate crowds every other), and wrongly in 3 of the 11 that didn't. It was off by 78 K (16%; +58 K) in 18 lowest reported temperatures of growth, against 47 K for guessing, and by 267 K (50%; +255 K) in 8 of decomposition, or 126 K (24%; +37 K) with graphite, against 86 K. Temperatures outside 50 to 650 °C count as those ends, and without graphite 9 of the 15 precursors didn't decompose below 650 °C. Most of the processes that grew the metal burn the ligands of Ru, Rh or Ir, and none confirms the model's growth from a chloride, or of a silicide or an aluminide.", "The model also missed our pass mark on published processes for Co, Cu, Ni, Pt, W and four nitrides, with no silicide or aluminide among them. They were listed beforehand, but the model was then changed after runs on closely related cycles, and a few weren't calculated. In rev-vdW-DF2 it grew the metal in 13 of 15 that did (7 if every adsorbate crowds every other, and 4 in RPBE), though two of those were only a Cu precursor's own decomposition. The count stayed at 13 until more of nitrogen's steps were added, which made it 14, but that came after these results had been seen, so the gain is no test. It grew the metal in just 2 of 12 more that had been set aside as poorer tests. It grew a conducting nitride in 2 of 10 that did, and only from 450 °C. Of 28 that gave an oxide, another nitride or nothing, it wrongly grew the conductor in 11 (4 with that crowding), and nothing in 14. With O₂ or O₃ as the only co-reactant, all 12 processes of Co, Cu, Ni and W really gave oxides, but it gave the metal in 7. It was off by a mean 122 K (23% of the absolute temperature; +89 K with its sign) in 11 lowest reported temperatures of growth, most of all on the nitrides, against 79 K for guessing their median. In 11 temperatures of decomposition, many only bounds and none on Cu or Ni, it was off by 264 K (51%; +264 K), or 135 K (26%; +84 K) with graphite, against 66 K. Those figures count as 650 °C the 2 that didn't grow below that, and the 7 that didn't decompose (1 with graphite).", "Against the tabulated enthalpies of 26 whole reactions of 12 precursors (halides, carbonyls and RuO₄), for each molecule of precursor, the mean absolute error was 1.57 eV (47% of the mean size) in rev-vdW-DF2, 1.59 (47%) in r²SCAN+rVV10, 1.94 (57%) in optB88-vdW and 1.76 (52%) in RPBE. Every one was too far uphill in every method, so the methods' spread doesn't show this error. VASP repeated three of them in all but RPBE, and was a further 0.05 to 0.36 eV uphill (2% to 13% of the error). In rev-vdW-DF2, 93 differences between them of over 0.3 eV (5.1 on average) were 15% off, and 95% had the right sign. So rev-vdW-DF2 missed our pass mark (0.5 eV and 15%). For 3 that burn two precursors' ligands, the mean absolute error was 5.53 eV (8.9% of the mean size) in rev-vdW-DF2, 4.46 (7.1%) in r²SCAN+rVV10, 5.67 (9.1%) in optB88-vdW and 4.88 (7.8%) in RPBE. So rev-vdW-DF2 missed our pass mark (the same).", "Against 15 barriers of small molecules on Ru, Rh, Ir and NiAl, derived from measurements (three are those of functionals that match molecular beams, one of them RPBE), the mean absolute error was 0.41 eV (46% of the mean size) in rev-vdW-DF2, 0.50 (55%) in r²SCAN+rVV10, 0.35 (39%) in optB88-vdW and 0.16 (18%) in RPBE. On average rev-vdW-DF2 put the 7 from the gas 0.56 eV (77%) too low, the 5 splittings on the surface 0.29 eV (31%) too low and the 3 recombinations 0.28 eV (22%) too high. In rev-vdW-DF2, 29 differences between them of over 0.2 eV (0.87 on average) were 58% off, and 86% had the right sign. So rev-vdW-DF2 missed our pass mark (0.2 eV and 25%, with differences under 50% off and 85% right in sign). RPBE met it. Trends between faces are barely tested. No measured case had a halogen, a precursor or a large ligand, or was on Mo or a silicide.", "Against 9 binding energies of H, O and small molecules on Ru, Rh and Ir, derived from measurements, the mean absolute error was 0.33 eV (29% of the mean size) in rev-vdW-DF2, 0.49 (43%) in r²SCAN+rVV10, 0.33 (29%) in optB88-vdW and 0.29 (25%) in RPBE. In rev-vdW-DF2, all of them were too strong. RPBE's error is mostly that of NH₃ and two alkanes, which it binds too weakly or not at all. In rev-vdW-DF2, 7 differences between them of over 0.2 eV (0.61 on average) were 25% off, and 100% had the right sign. So rev-vdW-DF2 missed our pass mark (0.2 eV and 25%, with differences under 50% off and 85% right in sign). Trends between faces are barely tested. No measured case had a halogen, a precursor or a large ligand, or was on Mo or a compound."], "this_network": {"fragments": 57, "steps": {"with a saddle": 79, "with no saddle on their lowest proposed path": 3, "with an estimated top": 1, "dropped, since a fragment of theirs falls apart by itself": 1}, "layers": 16}, "how_steps_are_given": "Each functional's list is the reaction energy and the barrier (electronic, in eV), and log10 of the rate constant per second at 200, 300 and 400 °C. All are for the bare face, and count from reactants that lie apart, so crowding changes them. A rate is the constant times each reactant's coverage, and a landing's is for one site at its dose's pressure. The bonds and the prefactor are rev-vdW-DF2's, and the prefactor goes with the electronic barrier at 300 °C. The lists of fastest steps rank only scissions, chosen transfers and desorption, and not additions or most other reverse steps, which may be faster.", "cycle": {"simulation": "rev-vdW-DF2's at 50 °C", "outcome": "unlimited growth, off the film's composition", "its last cycle's balance for each Ni atom, to two figures, without traces but with side reactions, which an endless supply of gas can make huge": "Ni(CO)4(g) → Ni(s) + 4 CO(g)", "route": "One closed route along that cycle's net flows, for one unit of Ni. Others run beside it, so its net reaction needn't be the balance. On balance this route takes up no SiHCl3 and H2.", "net": {"reaction": "Ni(CO)4(g) → Ni(s) + 4 CO(g)", "electronic energy, and free energy at 200, 300 and 400 °C with each gas at 1 bar, in eV": {"rev-vdW-DF2": [2.85, 0.69, 0.28, -0.12], "r²SCAN+rVV10": [2.96, 0.81, 0.4, 0.0], "optB88-vdW": [2.76, 0.6, 0.19, -0.21], "RPBE": [2.65, 0.5, 0.09, -0.31]}, "agreement": "The functionals agree on the sign at 300 °C, where they differ by up to 0.31 eV, or 129% of its mean size.", "by_other_methods": {"about": "Enthalpy at 298 K, partly from measurement. The gases and the solid's free atoms are in each method, in Gaussians, with rev-vdW-DF2's vibrations. The atoms condense by their elements' measured enthalpies of sublimation (CRC Handbook, 2000), and a compound forms from its elements in rev-vdW-DF2. It has no spin–orbit coupling, whose lowering of a heavy atom would put deposition further downhill. No rate or simulation uses it. Against the tabulated enthalpies of 12 reductions of gaseous halides and oxides by H₂, the mean absolute error was 0.46 eV (20% of the mean size) in ωB97M-V, 0.55 (23%) in ωB97M(2) and 0.35 (15%) in CCSD(T). So ωB97M-V missed our pass mark (0.5 eV and 15%). On the 26 reactions by which the slabs' methods were checked, the mean absolute error was 0.72 eV (21% of the mean size) in ωB97M-V, 0.85 (25%) in ωB97M(2) and 0.32 (9.4%) in CCSD(T). On the 3 that burn ligands, the mean absolute error was 1.68 eV (2.7% of the mean size) in ωB97M-V, 1.68 (2.7%) in ωB97M(2) and 0.32 (2.1%) in CCSD(T) (on the 1 that gave a value). No scored case had Rh or Ir. The double hybrid ωB97M(2) can break down on Ni and Co complexes: it gives 4.0 eV for Ni(CO)4 → Ni + 4 CO, over twice CCSD(T)'s 1.9. No scored case had Co.", "enthalpy_at_25_°C_eV": {"CCSD(T)": 1.86, "ωB97M-V": 0.74, "ωB97M(2)": 4.01}}}, "doses": [{"dose": "Ni(CO)4", "sum": "Ni(CO)4(g) → Ni(s) + 4 CO(g)", "steps": [{"step": "Ni(CO)4(g) → Ni(CO)4*", "rev-vdW-DF2": [-1.56, 0.0, 3.8, 3.7, 3.7], "r²SCAN+rVV10": [-1.94, 0.0, 3.8, 3.7, 3.7], "optB88-vdW": [-1.48, 0.0, 3.8, 3.7, 3.7], "RPBE": [0.01, 0.01, -2.1, -2.0, -1.8]}, {"step": "Ni(CO)4* → Ni(CO)3* + CO*, with no saddle by assumption", "note": "Many starts of Ni(CO)4* fell apart as they relaxed on the learned potential PET-MAD, so the simulation lets it split and rejoin with no saddle, beside any path that has one. DFT didn't test that.", "reaction_energy_eV": {"rev-vdW-DF2": -0.8, "r²SCAN+rVV10": -0.78, "optB88-vdW": -0.82, "RPBE": -1.05}}, {"step": "Ni(CO)3* → Ni(CO)2* + CO*", "rev-vdW-DF2": [-0.35, 0.14, 11.5, 11.8, 12.0], "r²SCAN+rVV10": [-0.36, 0.15, 11.4, 11.7, 11.9], "optB88-vdW": [-0.33, 0.1, 11.9, 12.1, 12.3], "RPBE": [-0.43, 0.11, 11.8, 12.1, 12.2], "bonds_at_the_saddle": "Ni–C 3.15 Å", "log10_prefactor": 13.0}, {"step": "Ni(CO)2* → Ni(CO)* + CO*", "rev-vdW-DF2": [-0.26, 0.04, 12.2, 12.3, 12.3], "r²SCAN+rVV10": [-0.32, 0.01, 12.5, 12.5, 12.5], "optB88-vdW": [-0.27, 0.04, 12.2, 12.3, 12.3], "RPBE": [-0.29, 0.02, 12.4, 12.4, 12.5], "bonds_at_the_saddle": "Ni–C 2.40 Å", "log10_prefactor": 12.6}, {"step": "Ni(CO)* → Ni* + CO*", "note": "Its lowest proposed path had no saddle. Any further barrier is the height of a pose on that path over the lowest one.", "rev-vdW-DF2": [0.46, 0.49, 7.9, 8.9, 9.6], "r²SCAN+rVV10": [0.52, 0.54, 7.4, 8.5, 9.2], "optB88-vdW": [0.45, 0.49, 7.9, 8.9, 9.6], "RPBE": [0.49, 0.49, 7.8, 8.7, 9.4], "log10_prefactor": 13.2}, {"step": "CO* → CO(g)", "times": "4", "rev-vdW-DF2": [1.24, 1.24, 3.1, 5.3, 6.7], "r²SCAN+rVV10": [1.35, 1.35, 1.9, 4.3, 5.9], "optB88-vdW": [1.2, 1.2, 3.5, 5.5, 7.0], "RPBE": [0.86, 0.86, 7.1, 8.5, 9.5], "log10_prefactor": 16.1}, {"step": "Ni* → Ni(s)", "reaction_energy_eV": {"rev-vdW-DF2": 0.43, "r²SCAN+rVV10": 0.46, "optB88-vdW": 0.39, "RPBE": 0.47}}]}]}, "competing_reactions": {"fastest_steps_of_each_reactant_and_ligand": {"Ni(CO)4*": [{"step": "Ni(CO)4* → Ni(CO)3* + CO*, with no saddle by assumption", "values": "as above"}, {"step": "Ni(CO)4* → Ni(CO)3* + CO*", "rev-vdW-DF2": [-0.8, 0.24, 10.1, 10.6, 10.9], "r²SCAN+rVV10": [-0.78, 0.27, 9.8, 10.3, 10.7], "optB88-vdW": [-0.82, 0.2, 10.5, 10.9, 11.2], "RPBE": [-1.05, 0.18, 10.7, 11.1, 11.3], "bonds_at_the_saddle": "Ni–C 2.12 Å", "log10_prefactor": 12.7}, {"step": "Ni(CO)4* → Ni(CO)4(g)", "rev-vdW-DF2": [1.56, 1.56, 2.1, 4.9, 6.9], "r²SCAN+rVV10": [1.94, 1.94, -2.0, 1.6, 4.1], "optB88-vdW": [1.48, 1.48, 3.0, 5.7, 7.5], "RPBE": [-0.01, 0.0, 13.0, 13.1, 13.1], "log10_prefactor": 18.7}], "SiHCl3*": [{"step": "SiHCl3* → SiCl3* + H*", "rev-vdW-DF2": [-0.49, 0.01, 12.4, 12.4, 12.4], "r²SCAN+rVV10": [-0.56, 0.0, 12.4, 12.4, 12.4], "optB88-vdW": [-0.56, 0.0, 12.5, 12.5, 12.5], "RPBE": [-0.63, 0.0, 12.6, 12.6, 12.6], "bonds_at_the_saddle": "Si–H 1.89 Å", "log10_prefactor": 12.5}, {"step": "SiHCl3* → SiHCl2* + Cl*", "rev-vdW-DF2": [-0.59, 0.27, 10.0, 10.5, 10.8], "r²SCAN+rVV10": [-0.68, 0.3, 9.6, 10.2, 10.6], "optB88-vdW": [-0.61, 0.25, 10.1, 10.6, 10.9], "RPBE": [-0.5, 0.26, 10.0, 10.5, 10.8], "bonds_at_the_saddle": "Cl–Si 3.03 Å", "log10_prefactor": 12.8}, {"step": "SiHCl3* → SiHCl3(g)", "rev-vdW-DF2": [1.02, 1.02, 6.6, 8.4, 9.6], "r²SCAN+rVV10": [1.24, 1.24, 4.2, 6.4, 7.9], "optB88-vdW": [0.98, 0.98, 7.0, 8.7, 9.9], "RPBE": [-0.14, 0.0, 13.0, 13.1, 13.1], "log10_prefactor": 17.3}], "H2*": [{"step": "H2* → H2(g)", "rev-vdW-DF2": [0.1, 0.1, 13.0, 13.1, 13.1], "r²SCAN+rVV10": [0.2, 0.2, 13.0, 13.1, 13.1], "optB88-vdW": [0.05, 0.05, 13.0, 13.1, 13.1], "RPBE": [-0.11, 0.0, 13.0, 13.1, 13.1], "log10_prefactor": 13.9}, {"step": "H2* → 2 H*", "rev-vdW-DF2": [-0.8, 0.35, 9.9, 10.4, 10.8], "r²SCAN+rVV10": [-1.01, 0.33, 10.0, 10.5, 10.8], "optB88-vdW": [-0.84, 0.4, 9.4, 10.0, 10.4], "RPBE": [-0.77, 0.39, 9.4, 10.0, 10.4], "bonds_at_the_saddle": "H–H 1.38 Å", "log10_prefactor": 13.5}], "CO*": [{"step": "CO* → CO(g)", "values": "as above"}, {"step": "CO* → C* + O*", "rev-vdW-DF2": [-0.96, 1.16, 0.0, 2.1, 3.5], "r²SCAN+rVV10": [-1.22, 1.08, 0.9, 2.8, 4.2], "optB88-vdW": [-1.0, 1.17, -0.1, 2.0, 3.4], "RPBE": [-0.62, 1.45, -3.1, -0.5, 1.3], "bonds_at_the_saddle": "C–O 2.09 Å", "log10_prefactor": 12.3}]}, "the_precursor_alone": {"about": "One dose and purge of the precursor on the clean face at 400 °C, in rev-vdW-DF2's simulation.", "gases_given_off_less_taken_up_per_nm2": {"CO(g)": 58000, "Ni(CO)4(g)": -14000}, "left_on_each_nm2": {"Ni*": 7.0}, "one_of_its_routes": "Ni(CO)4(g) → Ni(s) + 4 CO(g)", "steps": [{"step": "Ni(CO)4(g) → Ni(CO)4*", "values": "as above"}, {"step": "Ni(CO)4* → Ni(CO)3* + CO*, with no saddle by assumption", "values": "as above"}, {"step": "Ni(CO)3* → Ni(CO)2* + CO*", "values": "as above"}, {"step": "Ni(CO)2* → Ni(CO)* + CO*", "values": "as above"}, {"step": "Ni(CO)* → Ni* + CO*", "values": "as above"}, {"step": "CO* → CO(g)", "times": "4", "values": "as above"}, {"step": "Ni* → Ni(s)", "values": "as above"}]}, "by_thermodynamics": {"about": "Each reactant's most favourable overall reaction by itself or with the film, whatever its rate, among the calculated solids and this network's gases, by rev-vdW-DF2's free energy at 300 °C.", "Ni(CO)4": {"reaction": "13 NiSi(s) + Ni(CO)4(g) → 7 Ni2Si(s) + 2 SiO2(s) + 4 SiC(s)", "electronic energy, and free energy at 200, 300 and 400 °C with each gas at 1 bar, in eV": {"rev-vdW-DF2": [-12.35, -10.61, -10.28, -9.92], "r²SCAN+rVV10": [-14.28, -12.54, -12.2, -11.85], "optB88-vdW": [-12.99, -11.25, -10.92, -10.56], "RPBE": [-9.43, -7.69, -7.36, -7.01]}, "agreement": "The functionals agree on the sign at 300 °C, where they differ by up to 4.84 eV, or 47% of its mean size."}, "SiHCl3": {"reaction": "1/4 NiSi(s) + SiHCl3(g) → 1/4 NiSi2(s) + 3/4 SiCl4(g) + 1/2 H2(g)", "electronic energy, and free energy at 200, 300 and 400 °C with each gas at 1 bar, in eV": {"rev-vdW-DF2": [0.0, -0.08, -0.09, -0.1], "r²SCAN+rVV10": [-0.03, -0.1, -0.11, -0.12], "optB88-vdW": [0.03, -0.04, -0.05, -0.06], "RPBE": [0.07, 0.0, -0.01, -0.02]}, "agreement": "The functionals agree on the sign at 300 °C, where they differ by up to 0.10 eV."}, "H2": "none"}, "decomposition_in_the_gas": {"method": "Single points in Gaussian bases in our DFT code, on PBE0-D3(BJ) structures, for the single steps that a search with the learned potential OrbMol-v2 found likeliest. Saddles have transition-state theory's rates, and bonds that break without one a ceiling, from rejoining at every collision. The rates are for 10 Pa of the vapour in 100 Pa of N2, and are forward ones alone, so less is lost where the products rejoin. Surfaces, chains and routes of several steps aren't counted, and can be far faster. Against 5 measured rates of silanes' and aluminium alkyls' eliminations at high pressure, the rates were off by a mean factor of 18.1 in ωB97M-V, 19.8 in PBE0-D3(BJ) and 86.0 in r²SCAN-D4. As free-energy barriers, in ωB97M-V, 8 differences between them of over 0.2 eV (0.68 on average) were 29% off, and 100% had the right sign. So ωB97M-V missed our pass mark (tenfold, with differences under 50% off and 85% right in sign). No transition metal's rate was checked, nor the slowing at low pressure. These rates aren't in the simulation.", "Ni(CO)4": {"fastest_at_400_°C": "Ni(CO)4 → Ni(CO)3 + CO", "doubts": ["Some of these results are doubtful; see the notes after them."], "log10 of a ceiling on the calculated channels' forward rate per second at 200, 300 and 400 °C": {"ωB97M-V": [4.4, 5.4, 6.0], "PBE0-D3(BJ)": [3.4, 4.7, 5.5], "r²SCAN-D4": [1.8, 3.6, 4.7], "ωB97M(2)": [0.3, 2.5, 3.9], "CCSD(T)": [2.6, 4.2, 5.1]}, "notes_on_the_results": {"doubts": ["ωB97M-V's energy of Ni(CO)4 → Ni(CO)3 + CO is 29 kJ/mol below CCSD(T)'s 131 (both electronic), so the main value is unsure."]}}, "SiHCl3": {"fastest_at_400_°C": "SiHCl3 → SiCl2 + HCl", "log10 of the calculated channels' forward rate per second at 200, 300 and 400 °C": {"ωB97M-V": [-18.0, -12.5, -8.6], "PBE0-D3(BJ)": [-16.2, -11.0, -7.4], "r²SCAN-D4": [-15.6, -10.5, -7.0], "ωB97M(2)": [-18.8, -13.1, -9.2], "CCSD(T)": [-18.4, -12.8, -8.9]}}, "H2": {"fastest_at_400_°C": "H2 → 2 H", "log10 of a ceiling on the calculated channels' forward rate per second at 200, 300 and 400 °C": {"ωB97M-V": [-39.8, -31.6, -25.8], "PBE0-D3(BJ)": [-38.0, -30.1, -24.5], "r²SCAN-D4": [-39.4, -31.3, -25.6], "ωB97M(2)": [-39.8, -31.6, -25.8], "CCSD(T)": [-40.2, -31.9, -26.1]}}}}, "simulated_growth": {"about": "Simulated every 25 °C. Growth is the metal's atoms a nm² in the last cycle, and counts from 0.15. It's unlimited, as in chemical vapour deposition, if it's over 30 or if a dose of the precursor by itself still deposits over a quarter as much after 200 to 1,900 s of it, on the shared steps, which lack any traps or routes that this cycle's add. That deposit may then still be changing, by tenfold or more. What one reactant deposits otherwise is named at about that share, and etching is a net loss of the metal. Such rates assume an endless supply of gas. Self-limited growth needn't be saturated, since the cycle may clear the residues that stop a reactant by itself. A window is where growth is self-limited, the metal's share of the deposit is within 9 at.% of the film's, the precursor doesn't go on depositing with its residues, and no foreign solid is named. One is named only if it's favoured at the end of every dose (in unlimited growth, of the precursor's), among the elements and the incomplete set of compounds, nearly all binary, that were calculated. The face also has to hold over one atom a nm² of each of its foreign elements, even if only in whole ligands, so a solid may be favoured within a window too. Of several, the one that gains most for each of its atoms is named, though another may be more stable. All four functionals put every checked deposition from a halide, a carbonyl or RuO4 too far uphill, by about half of its enthalpy's mean size, so a lack of growth, or etching, may be false even where they agree.", "doubt": "Any metal from the precursor by itself grows at this compound face's rates, though it would soon cover the face, so such growth may be false. The precursor's carbon has no sink in the model's main runs, so any that stays shuts the face, and limits the growth by assumption. A lack of deposition by the precursor alone, or a window's upper end, is therefore no sign that it's stable. In the other limit, if its carbon can also become graphite with no barrier, which may be too easy, the precursor alone first goes on depositing at 50 °C in rev-vdW-DF2. Only bare C atoms and chains become graphite, so any other fragments can jam the face, and delay that by over 100 K. NiCl2 leaves as fast as its vapour pressure in the model allows at 325 to 425 °C in r²SCAN+rVV10. That rate is an upper bound, and the pressure can be several powers of ten off, so any etching, onset or end of growth there is unsure. Near or below the simulated amounts of Ni*, DFT's layers rebuild the face or react, so their saturation is unsure, and a real face may go on reacting.", "rev-vdW-DF2": {"outcomes": {"50 to 100 °C": "unlimited growth, off the film's composition", "125 to 450 °C": "unlimited growth, off the film's composition, with solid C favoured", "475 to 650 °C": "unlimited growth, off the film's composition, with solid C favoured; the precursor by itself deposits more if its residues can form Ni3C (which is unstable to its elements at 300 °C, and so stands for an impure film)"}, "°C": [100, 150, 200, 250, 300, 350, 400], "Ni in a cycle": [12, 42, 150, 520, 1700, 5200, 14000], "Si in a cycle": [0, 0.051, 0.26, 0.39, 0.56, 0.78, 1.8], "Ni from the precursor alone, with no sink for its carbon": [12, 42, 150, 520, 1800, 5300, 14000], "Ni from the precursor alone, if its residues can form solids, and its carbon graphite, with no barrier": [12, 42, 150, 520, 1800, 5300, 14000], "C left in broken ligands by its first dose": [0, 0, 0, 0, 0, 0, 0.013]}, "r²SCAN+rVV10": {"outcomes": {"50 °C": "no growth of NiSi, with solid SiO2 favoured", "75 to 100 °C": "unlimited growth, off the film's composition, with solid NiCl2 favoured", "125 to 425 °C": "unlimited growth, off the film's composition, with solid C favoured", "450 to 650 °C": "unlimited growth, off the film's composition, with solid C favoured; the precursor by itself deposits more if its residues can form Ni3C (which is unstable to its elements at 300 °C, and so stands for an impure film)"}, "°C": [100, 150, 200, 250, 300, 350, 400], "Ni in a cycle": [5.7, 89, 300, 880, 2200, 4700, 15000], "Si in a cycle": [0, 0, 0.06, 0.37, 0.57, 0.88, 4.9], "Ni from the precursor alone, with no sink for its carbon": [5.7, 89, 300, 890, 2600, 6800, 16000], "Ni from the precursor alone, if its residues can form solids, and its carbon graphite, with no barrier": [5.7, 89, 300, 890, 2600, 6800, 17000], "still_changing_in_the_last_cycle": "325 to 350 °C", "C left in broken ligands by its first dose": [0, 0, 0, 0, 0, 0, 0.027], "at_50_°C_where_the_cycles_give_no_growth": {"left_on_each_nm2": {"H*": 7.2, "Ni*": 6.9, "Ni(CO)*": 5.6, "NiCl*": 4.8}, "most_limiting_step": "CO* → CO(g), in the dose and purge of Ni(CO)4. Its barrier on the bare face is 1.35 eV. Made ten times faster both ways, it raises the growth a few cycles later from 0.13 to 0.64, the most of 4 tried that pile up no residue. Over the last 20 of 200 more cycles the mean growth is 0.64 with that haste, and 0.13 without."}}, "optB88-vdW": {"outcomes": {"50 to 100 °C": "unlimited growth, off the film's composition", "125 to 425 °C": "unlimited growth, off the film's composition, with solid C favoured", "450 to 650 °C": "unlimited growth, off the film's composition, with solid C favoured; the precursor by itself deposits more if its residues can form Ni3C (which is unstable to its elements at 300 °C, and so stands for an impure film)"}, "°C": [100, 150, 200, 250, 300, 350, 400], "Ni in a cycle": [15, 52, 200, 730, 2500, 7700, 21000], "Si in a cycle": [0, 0.019, 0.21, 0.38, 0.54, 0.85, 2.5], "Ni from the precursor alone, with no sink for its carbon": [15, 52, 200, 730, 2500, 7600, 20000], "Ni from the precursor alone, if its residues can form solids, and its carbon graphite, with no barrier": [15, 52, 200, 730, 2500, 7700, 21000], "C left in broken ligands by its first dose": [0, 0, 0, 0, 0, 0, 0.0096]}, "RPBE": {"outcomes": {"50 to 250 °C": "no growth of NiSi", "275 to 550 °C": "unlimited growth, off the film's composition", "575 to 600 °C": "no growth of NiSi", "625 to 650 °C": "etching"}, "°C": [100, 150, 200, 250, 300, 350, 400], "Ni in a cycle": [0.077, 0.1, 0.11, 0.12, 0.16, 0.19, 0.22], "Si in a cycle": [0.038, 0.05, 0.054, 0.06, 0.081, 0.092, 0.11], "Ni from the precursor alone, with no sink for its carbon": [0, 0.0083, 0.036, 0.078, 0.14, 0.18, 0.22], "Ni from the precursor alone, if its residues can form solids, and its carbon graphite, with no barrier": [0, 0.0083, 0.036, 0.078, 0.14, 0.18, 0.22], "still_changing_in_the_last_cycle": "75 to 150 and 200 to 250 °C", "C left in broken ligands by its first dose": [0, 0, 0, 0, 0, 0, 0], "at_250_°C_where_the_cycles_give_no_growth": {"left_on_each_nm2": {"Ni*": 4.0, "Cl*": 3.4, "NiCl*": 0.77}}}, "rev-vdW-DF2, if every adsorbate crowds every other": {"50 °C": "no growth of NiSi", "75 to 650 °C": "unlimited growth, off the film's composition"}, "rev-vdW-DF2, if a metal atom can join or leave the film with one halogen, as at a kink": {"50 to 100 °C": "unlimited growth, off the film's composition", "125 to 450 °C": "unlimited growth, off the film's composition, with solid C favoured", "475 to 650 °C": "unlimited growth, off the film's composition, with solid C favoured; the precursor by itself deposits more if its residues can form Ni3C (which is unstable to its elements at 300 °C, and so stands for an impure film)"}}, "one_simulated_cycle": {"about": "Cycle 100 of rev-vdW-DF2's simulation at 50 °C, on each nm². Only the largest amounts are given.", "doses": [{"dose": "Ni(CO)4", "gases_given_off_less_taken_up": {"CO(g)": 1.4, "Ni(CO)4(g)": -0.34, "H2(g)": 0.013}, "left_after_its_purge": {"Ni*": 7.0, "H*": 6.9, "Ni(CO)*": 5.6, "NiCl2*": 2.6, "NiCl*": 1.3, "Cl*": 0.32}, "change_in_solids": {"Ni(s)": 0.34}}, {"dose": "SiHCl3", "gases_given_off_less_taken_up": {"H2(g)": 0.015}, "left_after_its_purge": {"Ni*": 7.0, "H*": 6.9, "Ni(CO)*": 5.6, "NiCl2*": 2.6, "NiCl*": 1.3, "Cl*": 0.32}, "change_in_solids": {}}, {"dose": "H2", "gases_given_off_less_taken_up": {"H2(g)": -0.028}, "left_after_its_purge": {"Ni*": 7.0, "H*": 7.0, "Ni(CO)*": 5.6, "NiCl2*": 2.6, "NiCl*": 1.3, "Cl*": 0.32}, "change_in_solids": {}}]}, "simulated_window_up_to_400_°C": {"rev-vdW-DF2": "none", "r²SCAN+rVV10": "none", "optB88-vdW": "none", "RPBE": "none", "agreement": "No functional has one.", "rev-vdW-DF2, if every adsorbate crowds every other": "none", "rev-vdW-DF2, if a metal atom can join or leave the film with one halogen, as at a kink": "none"}}